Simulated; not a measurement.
{"formula": "ZnCo(PO4)(OH)", "space_group": "P-1", "property": "dielectric response", "method": {"name": "r²SCAN+U (U = 2.3 eV on Co) finite displacements for the vibrations and the Born charges, by forces and Berry phases, and HSE06 perturbation theory for the electronic permittivity, at 0 K, in its magnetic order", "program": "dft", "known_error": "In our tests of this method on magnetic insulators in which HSE06 gave a value, most of them with a U, the electronic permittivity was typically 5% from the measured one (12 crystals, whose mean errors reached 10%), and the static one typically 7% (15, many measured at room temperature, whose mean errors reached 21%), but no tested crystal was molecular or hydrogen-bonded."}, "notes": ["Perturbation theory here doesn't take r²SCAN with spin, so the electronic permittivity is HSE06's, on the same structure.", "Harmonic stretches of bonds to H lie several per cent above the real ones.", "Any group that turns in the real crystal, and would add to the static permittivity, is held here in one orientation.", "The indices and the reflectance, at normal incidence, hold well below the gap and above the vibrations, and the polarisability is by Clausius and Mossotti's relation. A single permittivity is a mean over directions, and the single index and the reflectance follow from the mean electronic permittivity. The principal indices are listed lowest first, and the birefringence is their spread.", "Tensors have x along a and y in the plane of a and b, and a Born tensor is that of the atom at its site's listed position, with a row for each direction of the field. An element's sites are numbered in the structure's order.", "The listed frequencies are harmonic, at Γ and transverse, with each degenerate set given once. Stability away from Γ wasn't calculated.", "The remaining notes are on the crystal's structure and ground state.", "In our tests on oxides, the gap in r²SCAN with a U missed measured ones by 0.5 eV on average, and was about as often too wide as too narrow.", "r²SCAN+U can choose the wrong magnetic order, or give one to a crystal that really has none."], "structure": {"cell": {"a": 5.27, "b": 5.581, "c": 7.371, "alpha": 94.79, "beta": 100.01, "gamma": 92.91}, "sites": [["Zn", "2i", 0.3878, 0.292, 0.3655], ["Co", "1a", 0, 0, 0], ["Co", "1c", 0, 0.5, 0], ["H", "2i", 0.0922, 0.7573, 0.7196], ["P", "2i", 0.4444, 0.2019, 0.7821], ["O", "2i", 0.0523, 0.2742, 0.2179], ["O", "2i", 0.2577, 0.2501, 0.9163], ["O", "2i", 0.2737, 0.774, 0.1168], ["O", "2i", 0.379, 0.9494, 0.6784], ["O", "2i", 0.4122, 0.3902, 0.6356]], "relaxed_in": "r²SCAN+U (U = 2.3 eV on Co)", "starting_structure": "a calculated one from the Materials Project"}, "values": {"static_permittivity": 6.18, "electronic_permittivity": 2.69, "ionic_permittivity": 3.49, "refractive_index": 1.64, "principal_refractive_indices": [1.621, 1.644, 1.66], "birefringence": 0.039, "reflectance_below_the_gap": 0.059, "electronic_polarisability_Å3_per_formula_unit": 9.15, "static_permittivity_tensor": [[5.67, 0.38, 0.01], [0.38, 6.28, -0.42], [0.01, -0.42, 6.59]], "electronic_permittivity_tensor": [[2.7, 0.01, 0.02], [0.01, 2.75, 0.01], [0.02, 0.01, 2.63]], "born_charges_e": [{"site": "Zn", "mean": 2.11, "tensor": [[1.81, -0.07, 0.17], [-0.06, 2.2, 0.11], [0.1, 0.19, 2.32]]}, {"site": "Co1", "mean": 2.15, "tensor": [[2.29, 0.06, 0.15], [-0.08, 2.32, -0.03], [-0.02, -0.18, 1.84]]}, {"site": "Co2", "mean": 2.24, "tensor": [[2.26, -0.05, 0.17], [0.01, 2.59, 0.03], [-0.02, 0.17, 1.86]]}, {"site": "H", "mean": 0.51, "tensor": [[0.78, 0.26, -0.18], [0.27, 0.48, -0.06], [-0.11, -0.01, 0.29]]}, {"site": "P", "mean": 3.63, "tensor": [[3.82, -0.05, -0.36], [0.08, 3.45, -0.11], [0.1, -0.31, 3.62]]}, {"site": "O1", "mean": -1.38, "tensor": [[-1.37, -0.07, -0.15], [-0.13, -1.31, 0.05], [-0.17, -0.03, -1.45]]}, {"site": "O2", "mean": -1.76, "tensor": [[-2.38, 0.1, 0.91], [0.08, -1.37, -0.05], [0.79, -0.02, -1.53]]}, {"site": "O3", "mean": -1.76, "tensor": [[-2.43, -0.05, -0.78], [-0.06, -1.41, -0.04], [-0.84, 0.01, -1.44]]}, {"site": "O4", "mean": -1.72, "tensor": [[-1.42, 0.04, 0.15], [0.07, -2.34, -0.54], [0.1, -0.46, -1.38]]}, {"site": "O5", "mean": -1.83, "tensor": [[-1.07, -0.17, 0.09], [-0.23, -2.15, 0.64], [0.05, 0.64, -2.28]]}], "infrared_active_frequencies_cm-1": [96, 99, 130, 156, 174, 189, 215, 245, 265, 291, 297, 318, 353, 409, 461, 472, 541, 547, 584, 612, 754, 934, 983, 1000, 1049, 1057, 3590], "permittivity_that_each_adds": [0.1, 0.15, 0.04, 0.32, 0.28, 0.12, 0.1, 0.28, 0.52, 0.16, 0.23, 0.18, 0.07, 0.08, 0.01, 0.0, 0.05, 0.06, 0.06, 0.11, 0.07, 0.12, 0.09, 0.05, 0.11, 0.12, 0.01], "other_optical_frequencies_cm-1": [87, 101, 114, 160, 180, 201, 240, 257, 307, 336, 383, 434, 456, 527, 564, 589, 614, 754, 976, 991, 1015, 1018, 1093, 3591], "highest_polar_longitudinal_frequency_cm-1": 3612}, "ground_state": {"method": "r²SCAN+U", "program": "dft", "energy_above_hull_meV_per_atom": 0, "magnetic_order": "antiferromagnetic"}, "notes_on_the_results": {"notes": ["Of the 3.49 that the ions add to the mean permittivity, 0.52 comes from the vibration at 265 cm⁻¹ (kinetic energy 43% Co and 43% O), 0.32 from that at 156 cm⁻¹ (40% Co, 32% O and 26% Zn) and 0.28 from that at 174 cm⁻¹ (53% Co, 28% Zn and 18% O). The lowest vibration that adds 0.1 or more is at 96 cm⁻¹ (59% O, 26% Zn and 13% Co), and adds 0.10. The polar vibrations' mean frequency, weighted by what each adds and taken over inverse squares, is 213 cm⁻¹.", "The lowest optical vibration's kinetic energy is 77% Zn and 19% O, and the highest one's 94% H.", "The structure's symmetry forbids piezoelectricity.", "For comparison, the crystal was relaxed again and calculated wholly in PBEsol, with a U of 3.32 eV on Co. Its volume there is 0.3% smaller. Its gap on the k-mesh is then 2.99 eV. That gives a mean electronic permittivity of 3.05 and a static one of 6.70, with the lowest vibration at 87 cm⁻¹. That relaxation, and any run in PBEsol with phonons or Berry phases, count in this record's times, but not in its values."]}, "run_times": {"this_property": ["r²SCAN+U finite-difference Γ-point phonons with their ground state (36 atoms, 24 k-points, spin-polarised): 43 min on 16 vCPUs (AMD EPYC).", "r²SCAN+U single point with Berry-phase polarisation, 55 runs (36 atoms, 36 k-points, spin-polarised): 20 to 74 s each on 16 vCPUs, summing to 37 min.", "HSE06 single point (36 atoms, 8 k-points, spin-polarised): 9.1 min on 16 vCPUs (AMD EPYC).", "HSE06 DFPT permittivity and Born charges with their ground state (36 atoms, 8 k-points, further k-points of its own for the field's response, spin-polarised): 6.4 min on 32 vCPUs (AMD EPYC).", "PBEsol+U single point, 3 runs (36 atoms, spin-polarised): from 12 s (24 k-points) to 33 s (105 k-points) on 16 vCPUs (AMD EPYC), summing to 60 s.", "PBEsol+U search for the lowest filling of the orbitals (36 atoms, 8 k-points, spin-polarised, light settings): 27 s on 4 vCPUs (AMD EPYC).", "PBEsol+U relaxation (36 atoms, 24 k-points, spin-polarised, 7 steps): 25 s on 16 vCPUs (AMD EPYC).", "PBEsol+U single point with band energies, 2 runs (36 atoms, 105 k-points, spin-polarised): 56 s (bands at 83 k-points) and 65 s (bands at 107 k-points) on 16 vCPUs (AMD EPYC).", "PBEsol+U DFPT Γ-point phonons, permittivity and Born charges with their ground state (36 atoms, 40 k-points, further k-points of its own for the field's response, spin-polarised): 9.7 min on 16 vCPUs (AMD EPYC).", "Together these used 31 vCPU-hours."]}}